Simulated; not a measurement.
{"formula": "Ag3ZnAl2", "space_group": "Imma", "property": "plasma frequency and Fermi velocity", "method": {"name": "r²SCAN", "program": "The DFT code and BoltzTraP2 26.3.1", "known_error": "In our tests on 28 metals, its plasma frequencies missed the measured ones by 13% in the median and were mostly too high, most of all in the magnets Fe and FeSn, at 1.7 and 2.6 times the measured."}, "notes": ["BoltzTraP2 interpolated the bands from 3312 irreducible k-points. The sums over the Fermi surface are at 300 K, without spin–orbit coupling. The plasma frequency is Drude's, unscreened. All electrons are taken to have one mean free path λ, which isn't calculated. Correlations that make electrons heavier are left out."], "values": {"plasma_frequency_eV": 6.79, "rms_fermi_velocity_1e5_m_per_s": 10.1, "resistivity_times_mean_free_path_1e-16_ohm_m2": 12.2, "lowest_plasma_frequency_eV": 6.18, "highest_plasma_frequency_eV": 7.25, "resistivity_times_mean_free_path_along_best_axis_1e-16_ohm_m2": 11.0, "resistivity_times_mean_free_path_along_worst_axis_1e-16_ohm_m2": 14.5}, "structure": {"cell": {"a": 4.069, "b": 7.694, "c": 12.278}, "sites": [["Ag", "4a", 0, 0, 0], ["Ag", "8h", 0, 0.0022, 0.3335], ["Zn", "4e", 0, 0.25, 0.8309], ["Al", "4e", 0, 0.25, 0.1647], ["Al", "4e", 0, 0.25, 0.5045]], "relaxed_in": "r²SCAN", "starting_structure": "a calculated one from the Alexandria database"}, "ground_state": {"method": "r²SCAN", "program": "dft", "energy_above_hull_meV_per_atom": 51, "magnetic_order": "none"}, "notes_on_the_results": {"notes": ["The plasma frequency is 7.25 eV along b, 6.90 along a and 6.18 along c, with a root mean square of 6.79. On their own k-mesh, these sums have 0.28 states per eV and atom at the Fermi level.", "The resistivity times λ is 11.0 × 10⁻¹⁶ Ω m² along b, 11.6 along a and 14.5 along c, with a harmonic mean of 12.2.", "The remaining notes are on the crystal's structure and ground state.", "Another structure of this formula, one from Alexandria in space group Pmmn, lies 41 meV per atom below the crystal."]}, "run_times": {"this_property": ["r²SCAN single point with band energies, 13 runs (12 atoms, 288 k-points): from 6 s (bands at 76 k-points) to 91 s (bands at 828 k-points) on 16 vCPUs, summing to 7.3 min.", "BoltzTraP2, band interpolation and Boltzmann transport, 4 runs (12 atoms, 6 bands): from 13 s (457 irreducible k-points) to 25 s (1,272 irreducible k-points) on 4 vCPUs, summing to 74 s.", "BoltzTraP2, band interpolation and Boltzmann transport (12 atoms, 6 bands, 3,312 irreducible k-points): 36 s on 32 vCPUs (AMD EPYC).", "Together these used 2.4 vCPU-hours."]}}